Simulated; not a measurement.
{"formula": "Cu2ZnSnS4", "space_group": "I-42m", "property": "vacancy", "of": {"defect": "S vacancy", "charge": 0}, "method": {"name": "r²SCAN supercell, relaxed in a fixed cell", "program": "dft", "known_error": "In 25 pure metals the vacancy's energy was 0.3 eV from the measured one on average and up to 1.1 eV off, and five vacancies other than O's in compounds with a gap were 0.2 to 1.1 eV too low; no alloy or metallic compound was checked, and of magnetic compounds only two oxides, whose O vacancies were 0.3 and 0.9 eV too high."}, "notes": ["It is in a supercell of 64 atoms that repeats every 10.8 Å.", "In the compound the chemical potential of S is at most its element's, and wherever it is lower, the vacancy costs less by as much.", "Only the neutral defect was calculated, though in a crystal with a gap a charged one may cost less.", "The values leave out spin–orbit coupling.", "The remaining notes are on the crystal's structure and ground state.", "r²SCAN puts Cu's and Ag's filled d levels too high, so such a compound's gap is typically 0.6 to 1.1 eV too narrow, and can close."], "structure": {"cell": {"a": 5.404, "c": 10.855}, "sites": [["Cu", "4d", 0, 0.5, 0.25], ["Zn", "2a", 0, 0, 0], ["Sn", "2b", 0, 0, 0.5], ["S", "8i", 0.2424, 0.2424, 0.1328]], "relaxed_in": "r²SCAN", "starting_structure": "a calculated one from the Materials Project"}, "values": {"formation_energy_with_its_atom_put_in_its_element_eV": 1.99, "the_same_with_no_atom_moved_eV": 3.08, "element_as": "orthorhombic S₈ (space group Fddd)", "change_of_net_moment_muB": 0.0}, "ground_state": {"method": "r²SCAN", "program": "dft", "energy_above_hull_meV_per_atom": 5, "magnetic_order": "none"}, "notes_on_the_results": {"notes": ["Relaxing moves the nearest atoms: 2 Cu by 0.51 Å outwards on average; 1 Zn by 0.48 Å outwards; 1 Sn by 0.55 Å inwards. The distances that shorten by 0.4 Å or more, to under 3.6 Å, are 2 Cu–Cu from 3.82 to 3.42 Å.", "The crystal's gap in r²SCAN is 0.33 eV, and the vacancy leaves no level deep in it, and no free electrons or holes. Its filled levels lie in the valence band or near it, so any electrons that it frees lie that low, which doesn't rule out a deep donor.", "A learned potential (PET-OMat) gave DFT its first guess, and found no other low minimum by pushing the atoms around this vacancy. From the undistorted crystal, DFT reached the same energy."]}, "run_times": {"this_property": ["The learned potential PET-OMat, relaxations of a supercell with a vacancy (63 atoms, 1 defect position): 31 s on 16 vCPUs (Intel Xeon).", "r²SCAN relaxation in a fixed cell, 3 runs (16 k-points): from 65 s (64 atoms, 4 steps) to 92 s (63 atoms, 7 steps) on 16 vCPUs (AMD EPYC), summing to 3.8 min.", "r²SCAN single point, 6 runs (63 atoms): from 38 s (16 k-points) to 1.7 min (16 k-points, spin-polarised) on 16 vCPUs (AMD EPYC), summing to 7.5 min.", "r²SCAN single point (8 atoms, 128 k-points): 11 s on 4 vCPUs (AMD EPYC).", "Together these used 3.2 vCPU-hours.", "Its runs, timed or not, include those on the perfect crystal, but not any shared ones behind its element's energy."]}}